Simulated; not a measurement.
{"formula": "SrMnSn", "space_group": "P4/nmm", "property": "band gap and magnetic moments under pressure", "method": {"name": "r²SCAN, from cells of slightly less and more volume with the shape and atoms relaxed, at 0 K", "program": "dft", "known_error": "In our tests of r²SCAN on nine mostly stiff crystals without moments, the gap's dE/d ln V was on average 1.0 eV from the measured one and its dE/dP 7 meV per GPa, though a soft crystal's error per GPa can be many times that, and those tests say nothing of a magnet's slopes."}, "notes": ["The remaining notes are on the crystal's structure and ground state.", "The ground state's two gaps alone don't show whether spin–orbit coupling has inverted the bands.", "r²SCAN can choose the wrong magnetic order, or give one to a crystal that really has none."], "caution": "Some of these results are doubtful; see the notes after them.", "structure": {"origin_choice": 2, "cell": {"a": 4.675, "c": 7.704}, "sites": [["Sr", "2c", 0.25, 0.25, 0.3255], ["Mn", "2a", 0.75, 0.25, 0], ["Sn", "2c", 0.25, 0.25, 0.7891]], "relaxed_in": "r²SCAN", "starting_structure": "a measured one from the Crystallography Open Database"}, "values": {"gap_slope_with_pressure_meV_per_GPa": -25.3, "gap_slope_with_log_volume_eV": 1.07, "least_direct_gap_slope_with_log_volume_eV": 1.01, "log_moment_slope_with_log_volume": 0.21, "hydrostatic_bulk_modulus_GPa": 42.3}, "ground_state": {"method": "r²SCAN", "program": "dft", "energy_above_hull_meV_per_atom": 0, "band_gap_eV": 0.1, "band_gap_with_spin_orbit_eV": 0.07, "magnetic_order": "antiferromagnetic"}, "notes_on_the_results": {"notes": ["With 1% less and more volume (steps of 0.01 in ln V), and the shape and atoms relaxed, in the same magnetic order, the pressure changes by +0.43 and −0.41 GPa, which is a bulk modulus of 42.3 GPa. Each 1% of volume changes a by 0.30% and c by 0.40%.", "The r²SCAN gap changes by −11 meV when squeezed and by +11 meV when stretched, so dE/d ln V is 1.07 eV and dE/dP is −25.3 meV per GPa.", "The least direct gap changes by −10 meV when squeezed and by +10 meV when stretched, so its dE/d ln V is 1.01 eV and its dE/dP is −23.9 meV per GPa.", "The integral of the spin density's size, which is 1.59 μB per atom, changes by −0.21% when squeezed and by +0.20% when stretched, so d ln m/d ln V is 0.21.", "Spin–orbit coupling may invert the bands, and these values, which leave it out, could then be far off.", "The remaining notes are on the crystal's structure and ground state.", "Calculated moments can open a gap as narrow as this crystal's in one that is really a metal, as r²SCAN's do in TaSe₂, though a real gap may also be wider."]}, "run_times": {"this_property": ["r²SCAN relaxation in a fixed cell, 5 runs (12 atoms, 128 k-points, spin-polarised): from 9 s (2 steps) to 20 s (4 steps) on 16 vCPUs (AMD EPYC), summing to 73 s.", "r²SCAN single point with band energies, 3 runs (12 atoms, 128 k-points, spin-polarised): from 17 s (bands at 57 k-points) to 22 s (bands at 85 k-points) on 16 vCPUs (AMD EPYC), summing to 58 s.", "Together these used 35 vCPU-minutes."]}}